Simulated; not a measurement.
{"formula": "AcNiF6", "space_group": "C2/m", "property": "magnetic ordering temperature, exchange couplings and magnons", "method": {"name": "r²SCAN+U (U = 2.4 eV on Ni) fit to collinear orders' energies, with a classical Monte Carlo", "program": "The DFT code and UppASD 6.0.2", "known_error": "On oxides and fluorides with a U it was mostly too low, and came within a quarter of the measured ordering temperature for 7 of 9 in our first test but only 1 of 11 in a second, where it gave 0.1 to 2 times the measured one, and it was far too high for a ferromagnetic iodide."}, "notes": ["These values belong to the calculated collinear order, which may well not be the real one, and another order would have others.", "The couplings are from the energies of collinear orders, with the relaxed crystal held. 20 runs were made, in cells of up to 32 atoms. The k-meshes have 48 to 108 points.", "The model leaves out anisotropy, which can hold a collinear order against a small gain.", "The Curie–Weiss temperature is much rougher than an ordering temperature, and can have the wrong sign where couplings compete.", "A coupling's neighbours are the number of such pairs that an atom of its first site has, on average.", "With the same couplings, quantum spins S would have mean-field and Curie–Weiss temperatures (S + 1)/S times as large as these classical ones.", "With a U the couplings and magnons may still be too strong. Classical spins order too low, which can hide that in the temperature.", "The values leave out spin–orbit coupling.", "The remaining notes are on the crystal's structure and ground state.", "In our tests on five chlorides and bromides, the gap in r²SCAN with a U was up to 1.5 eV too narrow. We have tested no fluoride, whose gap may be several eV too narrow.", "r²SCAN+U can choose the wrong magnetic order, or give one to a crystal that really has none.", "With a U, an order of the d orbitals can distort a crystal far more than it really does."], "caution": "The crystal's structure or ground state is in some doubt; see the notes after the results.", "values": {"curie_temperature_K": null, "mean_field_temperature_K": null, "curie_weiss_temperature_K": 2.1, "model_keeps_the_order": false, "magnon_bandwidth_meV": null, "mean_spins_with_what_they_induce_μB": {"Ni": 1.0}, "chief_couplings": [{"pair": "Ni–Ni", "distance_Å": 4.6, "neighbours": 4, "J_meV": -0.01}, {"pair": "Ni–Ni", "distance_Å": 5.97, "neighbours": 2, "J_meV": 0.02}, {"pair": "Ni–Ni", "distance_Å": 6.24, "neighbours": 4, "J_meV": 0.15}, {"pair": "Ni–Ni", "distance_Å": 7.01, "neighbours": 2, "J_meV": -0.03}]}, "structure": {"cell": {"a": 5.969, "b": 7.012, "c": 4.939, "beta": 102.94}, "sites": [["Ni", "2a", 0, 0, 0], ["Ac", "2d", 0, 0.5, 0.5], ["F", "4i", 0.2841, 0, 0.9457], ["F", "8j", 0.1084, 0.1817, 0.2872]], "relaxed_in": "r²SCAN+U (U = 2.4 eV on Ni)", "starting_structure": "a calculated one from the Open Quantum Materials Database"}, "ground_state": {"method": "r²SCAN+U", "program": "dft", "energy_above_hull_meV_per_atom": 0, "magnetic_order": "ferromagnetic", "kind_of_order_is_decided_in_this_method": false}, "notes_on_the_results": {"notes": ["They are fitted to E = −Σ J e·e over pairs of unit vectors, so a positive J favours parallel spins. There are 7 couplings, out to 7.2 Å, which take in those of longer bonds. Of the couplings, 3 are too small to tell from none, and taken as none. The fit misses the energies by 0.01 meV per spin, where those energies span 0.67 meV per spin.", "All of one atom's couplings add up to: Ni +0.53 meV.", "Cooled in UppASD, the model ends in another collinear order, 0.06 meV per spin below this order. That gain is 17.3% of the cooled state's energy. In that state the Ni–Ni pairs at 4.60 Å that are parallel in this order have a mean cosine of −1.00.", "In a classical Monte Carlo (UppASD) the cooled state orders at 1.7 K, against 2.5 K in mean field. Since that state isn't the collinear order that was calculated, neither of its temperatures is given as a value.", "The remaining notes are on the crystal's structure and ground state.", "The crystal's relaxation began in space group R-3m with 8 atoms in the primitive cell, and didn't keep that symmetry.", "The magnetic order is undecided, since the lowest states are too close to rank with confidence."]}, "run_times": {"this_property": ["r²SCAN+U single point, 20 runs (spin-polarised): from 27 s (16 atoms, 105 k-points) to 1.8 min (32 atoms, 48 k-points) on 16 vCPUs (Intel Xeon), summing to 20 min.", "UppASD, classical Heisenberg Monte Carlo temperature scan with the model's ground state (1 spin and 6 couplings per cell, supercells of some thousands of spins): 35 s on 16 vCPUs (AMD EPYC).", "Together these used 5.5 vCPU-hours."]}}